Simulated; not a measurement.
{"formula": "K2Na4Be2O5", "space_group": "P4_2/mnm", "property": "electronic permittivity and Born charges", "method": {"name": "HSE06 perturbation theory, with the ions held, on the structure from r²SCAN", "program": "dft", "known_error": "In our tests of HSE06 on 19 crystals without moments, the electronic permittivity was typically 2% from the measured one, and at worst 35% too low."}, "notes": ["The indices and the reflectance, at normal incidence, hold well below the gap and above the vibrations, and the polarisability is by Clausius and Mossotti's relation.", "Tensors have x along a and y in the plane of a and b, and a Born tensor is that of the atom at its site's listed position, with a row for each direction of the field. An element's sites are numbered in the structure's order.", "The structure's stability wasn't tested in HSE06.", "The remaining notes are on the crystal's structure and ground state.", "The gap in r²SCAN is typically 20 to 30% too narrow, by our tests."], "structure": {"cell": {"a": 5.923, "c": 9.948}, "sites": [["K", "4f", 0.32, 0.32, 0], ["Na", "4d", 0, 0.5, 0.25], ["Na", "4e", 0, 0, 0.2256], ["Be", "4g", 0.1873, 0.8127, 0], ["O", "2a", 0, 0, 0], ["O", "8j", 0.2257, 0.2257, 0.3619]], "relaxed_in": "r²SCAN", "starting_structure": "a calculated one from the Materials Project"}, "values": {"electronic_permittivity": 2.52, "refractive_index": 1.59, "principal_refractive_indices": [1.588, 1.588, 1.589], "birefringence": 0.0, "reflectance_below_the_gap": 0.052, "electronic_polarisability_Å3_per_formula_unit": 14.0, "electronic_permittivity_tensor": [[2.52, 0, 0], [0, 2.52, 0], [0, 0, 2.52]], "born_charges_e": [{"site": "K", "mean": 1.12, "tensor": [[1.18, 0.06, 0], [0.06, 1.18, 0], [0, 0, 1.01]]}, {"site": "Na1", "mean": 1.0, "tensor": [[1.01, -0.02, 0], [0.02, 1.01, 0], [0, 0, 0.98]]}, {"site": "Na2", "mean": 0.96, "tensor": [[0.92, -0.02, 0], [-0.02, 0.92, 0], [0, 0, 1.03]]}, {"site": "Be", "mean": 1.4, "tensor": [[1.19, -0.72, 0], [-0.72, 1.19, 0], [0, 0, 1.8]]}, {"site": "O1", "mean": -1.77, "tensor": [[-1.97, 0.73, 0], [0.73, -1.97, 0], [0, 0, -1.37]]}, {"site": "O2", "mean": -1.8, "tensor": [[-1.66, -0.16, -0.14], [-0.16, -1.66, -0.14], [-0.13, -0.13, -2.07]]}]}, "ground_state": {"method": "r²SCAN", "program": "dft", "energy_above_hull_meV_per_atom": 0, "magnetic_order": "none"}, "run_times": {"this_property": ["HSE06 single point (26 atoms, 8 k-points): 10 s on 16 vCPUs (AMD EPYC).", "HSE06 DFPT permittivity and Born charges with their ground state (26 atoms, 8 k-points): 3.5 min on 16 vCPUs (AMD EPYC).", "Together these used 59 vCPU-minutes."]}}